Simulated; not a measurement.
{"formula": "Ba3GeO5", "space_group": "I4/mcm", "property": "surface energy and band edges", "of": {"face": "(1 0 1)", "termination": "half a plane of O, with O at 0.14 Å and Ba at 1.13 Å beneath it as cut"}, "method": {"name": "r²SCAN on a slab, with HSE06 for the band edges that are marked so", "program": "dft", "known_error": "In our tests on ten faces, ionisation energies were on average 0.4 eV off in HSE06 and 0.8 in r²SCAN, and up to 1.1 and 1.7 too low (MgO), and seven faces' affinities 0.3 and 0.4 eV off on average, and up to 0.9 and 1.2; the surface energy is untested."}, "notes": ["The band edges are the crystal's own, and leave out the face's states in the gap.", "The cut leaves half of one plane on each side, and a face that ends in a whole plane can have very different values.", "The cut breaks 25.8 Ba–O (2.64 to 3.05 Å) bonds per nm², for the two new faces together.", "The slab is bare and stoichiometric. A learned potential (PET-OMat) chose its cut and starting positions, from which r²SCAN relaxed it, with its middle held. A reconstruction may have been missed.", "The remaining notes are on the crystal's structure and ground state.", "The gap in r²SCAN is typically 20 to 30% too narrow, by our tests."], "caution": "Some of these results are doubtful; see the notes after them.", "structure": {"cell": {"a": 7.319, "c": 11.636}, "sites": [["Ba", "4a", 0, 0, 0.25], ["Ba", "8h", 0.1818, 0.6818, 0], ["Ge", "4b", 0, 0.5, 0.25], ["O", "4c", 0, 0, 0], ["O", "16l", 0.1348, 0.6348, 0.3424]], "relaxed_in": "r²SCAN", "starting_structure": "a calculated one from the Materials Project", "slab": {"atoms": 108, "thickness_A": 18.6, "surface_cell": {"a": 7.79, "b": 12.95, "gamma": 94.0}}}, "values": {"surface_energy_J_per_m2": 0.72, "ionisation_energy_eV": 4.32, "electron_affinity_eV": 0.67, "ionisation_energy_hse06_eV": 5.0, "electron_affinity_hse06_eV": 0.45, "gap_at_face_eV": 2.96, "empty_surface_states_below_conduction_bottom_eV": 0.69, "tensile_surface_stress_averaged_over_directions_N_per_m": 0.3, "outer_atoms_move_out_from_slab_middle_A": {"O": -0.43}}, "ground_state": {"method": "r²SCAN", "program": "dft", "energy_above_hull_meV_per_atom": 0, "magnetic_order": "none"}, "notes_on_the_results": {"notes": ["The lowest of the face's empty states lies only 1.36 eV under the vacuum level, and so may reach well outside the face."]}, "run_times": {"this_property": ["The learned potential PET-OMat, first guess at the structure, which DFT may not use (18 atoms): 12 s on 4 vCPUs (AMD EPYC).", "The learned potential PET-OMat, screening and relaxations of candidate slabs, 3 runs (at most 128 atoms): from 4.1 min (1 face) to 11 min (12 faces) on 16 vCPUs (AMD EPYC), summing to 20 min.", "r²SCAN relaxation in a fixed cell, 2 runs (54 atoms, 6 k-points, cell with vacuum): 79 s (7 steps) and 80 s (5 steps) on 4 vCPUs.", "r²SCAN relaxation in a fixed cell, 6 runs (6 k-points, cell with vacuum): from 20 s (54 atoms, 6 steps) to 1.9 min (108 atoms, 9 steps) on 16 vCPUs (AMD EPYC), summing to 6.7 min.", "r²SCAN single point, 10 runs: from 7 s (36 atoms, 24 k-points) to 54 s (108 atoms, 6 k-points, cell with vacuum) on 16 vCPUs (AMD EPYC), summing to 4.7 min.", "r²SCAN single point, 5 runs: from 15 s (18 atoms, 42 k-points) to 47 s (54 atoms, 6 k-points, cell with vacuum) on 4 vCPUs, summing to 2.6 min.", "r²SCAN single point with band energies, 4 runs (6 k-points, cell with vacuum): from 87 s (90 atoms, bands at 14 k-points) to 2.3 min (108 atoms, bands at 17 k-points) on 16 vCPUs (AMD EPYC), summing to 7.2 min.", "r²SCAN single point with band energies, 2 runs (18 atoms, bands at 1 k-point): 6 s (16 k-points) and 7 s (3×3×3 k-mesh) on 4 vCPUs (AMD EPYC).", "HSE06 single point with band energies (18 atoms, 16 k-points, bands at 1 k-point): 14 s on 16 vCPUs (Intel Xeon).", "HSE06 single point, 3 runs (54 atoms, 4 k-points, cell with vacuum): 27 to 43 min each on 16 vCPUs (AMD EPYC), summing to 1.8 h.", "HSE06 single point (72 atoms, 2 k-points, cell with vacuum): 13 min on 32 vCPUs (AMD EPYC).", "Together these used 46 vCPU-hours.", "These runs were for 4 cuts of its faces together."]}}